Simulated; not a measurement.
{"formula": "CaNiO3", "space_group": "P6_3mc", "property": "Seebeck coefficient against doping and temperature", "of": {"carriers": "electrons"}, "method": {"name": "Boltzmann equation at a constant relaxation time, on r²SCAN+U's bands with spin–orbit coupling", "program": "The DFT code and BoltzTraP2 26.3.1", "known_error": "In our only tests with gaps over 1 eV in r²SCAN, on three oxides and TiCoSb, whose gaps reach 2.2 eV, it fell short of all 14 measured coefficients, typically by a third."}, "notes": ["BoltzTraP2 interpolated the bands from 86 k-points that symmetry leaves distinct, and misses further points near the edges by about 3 meV.", "Each mass is that of one parabolic band with as many electrons and the same conductivity or Seebeck coefficient.", "The values without an axis are for grains of all orientations side by side.", "While one sign of carrier conducts, the coefficient depends on how the relaxation time changes with energy, and not on its length. The second set of values has scattering in proportion to the density of states, which in doped crystals missed measurements by more, nearly always falling short, and sometimes had the wrong sign.", "Doping only moves the Fermi level in the static crystal's bands, which is crude at 10²¹ per cm³. Phonon drag and polarons are left out, and whether the crystal can be so doped or so heated isn't calculated.", "The remaining notes are on the crystal's structure and ground state.", "In a compound of low-spin Fe, Co or Ni without moments, the gap in r²SCAN+U can be too wide as well as too narrow."], "caution": "Some of these results are doubtful; see the notes after them.", "values": {"net_doping_per_cm3": [1e+18, 1e+19, 1e+20, 1e+21], "seebeck_coefficient_microvolt_per_K": {"300 K": [-758, -560, -364, -178], "600 K": [-836, -638, -440, -244], "900 K": [-868, -673, -475, -277]}, "seebeck_coefficient_with_scattering_by_density_of_states_microvolt_per_K": {"300 K": [-688, -490, -295, -122], "600 K": [-789, -591, -394, -202], "900 K": [-800, -641, -443, -248]}, "seebeck_coefficient_by_axis_microvolt_per_K": {"a": {"300 K": [-757, -559, -362, -174], "600 K": [-839, -641, -442, -247], "900 K": [-873, -680, -481, -284]}, "c": {"300 K": [-761, -562, -366, -183], "600 K": [-833, -635, -436, -239], "900 K": [-862, -665, -466, -268]}}, "conductivity_over_relaxation_time_1e18_per_ohm_m_s": {"300 K": [0.0093, 0.093, 0.92, 8.3], "600 K": [0.0065, 0.065, 0.65, 6.1], "900 K": [0.0049, 0.049, 0.49, 4.7]}, "conductivity_over_relaxation_time_by_axis_1e18_per_ohm_m_s": {"a": {"300 K": [0.0079, 0.079, 0.78, 7.0], "600 K": [0.0055, 0.055, 0.54, 5.2], "900 K": [0.0043, 0.042, 0.42, 4.1]}, "c": {"300 K": [0.012, 0.12, 1.2, 11], "600 K": [0.0086, 0.086, 0.85, 8.1], "900 K": [0.0063, 0.063, 0.63, 6.0]}}, "undoped_seebeck_coefficient_microvolt_per_K": {"900 K": 438}, "undoped_seebeck_coefficient_with_scattering_by_density_of_states_microvolt_per_K": {"900 K": 902}, "undoped_seebeck_coefficient_by_axis_microvolt_per_K": {"a": {"900 K": 576}, "c": {"900 K": 14}}, "undoped_conductivity_over_relaxation_time_1e18_per_ohm_m_s": {"900 K": 0.00046}, "undoped_conductivity_over_relaxation_time_by_axis_1e18_per_ohm_m_s": {"a": {"900 K": 0.00053}, "c": {"900 K": 0.00034}}, "undoped_carriers_of_each_sign_per_cm3": {"900 K": 2.5e+16}, "fermi_level_above_the_conduction_band_bottom_eV": {"300 K": [-0.17, -0.11, -0.05, 0.02], "600 K": [-0.4, -0.28, -0.16, -0.03], "900 K": [-0.64, -0.47, -0.29, -0.1]}, "conductivity_mass_in_electron_masses": {"300 K": [3.0, 3.0, 3.1, 3.4], "600 K": [4.3, 4.3, 4.4, 4.6], "900 K": [5.7, 5.7, 5.7, 6.0]}, "seebeck_mass_in_electron_masses": {"300 K": [7.8, 7.8, 7.8, 7.9], "600 K": [7.1, 7.1, 7.1, 7.0], "900 K": [6.2, 6.2, 6.2, 6.1]}, "highest_power_factor_over_relaxation_time_1e10_W_per_m_K2_s": {"300 K": 26, "600 K": 36, "900 K": 36}, "doping_at_that_power_factor_per_cm3": {"300 K": 1e+21, "600 K": 1e+21, "900 K": 1e+21}, "seebeck_coefficient_at_that_power_factor_microvolt_per_K": {"300 K": -178, "600 K": -244, "900 K": -277}, "gap_of_these_bands_eV": 1.67}, "structure": {"cell": {"a": 5.205, "c": 4.783}, "sites": [["Ca", "2b", "1/3", "2/3", 0], ["Ni", "2a", 0, 0, 0.1343], ["O", "6c", 0.1569, 0.8431, 0.3804]], "relaxed_in": "r²SCAN+U (U = 2.4 eV on Ni)", "starting_structure": "a calculated one from the Materials Project"}, "ground_state": {"method": "r²SCAN+U", "program": "dft", "energy_above_hull_meV_per_atom": 66, "magnetic_order": "none"}, "notes_on_the_results": {"notes": ["The bands have a gap of 1.67 eV, against a gap of 1.67 eV without spin–orbit coupling.", "Within 0.3 eV of their bottom, the conduction bands have minima at a point near k = (0.5, 0, 0.42) (6 valleys), at L (3 valleys, 0.03 eV higher) and at Γ (one valley, 0.28 eV higher). Here k is in the reciprocal axes of the conventional cell. Valleys with a barrier of under 15 meV between them count as one.", "At 900 K and light doping, the undoped crystal's own electrons and holes shrink the second set's values, which then hang on the gap.", "The undoped values hang on the gap, and the coefficient above all on the assumption that electrons and holes have the same relaxation time. At 900 K they hold only for a perfect crystal, since a real one's defects can outnumber so few carriers. At 900 K the coefficient can be tens of μV/K off, since the sums count no state over 18 kT from the Fermi level. At 300 and 600 K the gap is too wide for the sums to give them.", "The highest power factor is sought among the dopings of 10¹⁷ to 10²¹ per cm³ that give the coefficient the carriers' own sign, and leave the Fermi level within 0.5 eV of the gap. At 300, 600 and 900 K it is still rising at one of those limits.", "The remaining notes are on the crystal's structure and ground state.", "The crystal's relaxation moved far from the starting structure.", "Another structure of this formula, one from our own calculations in space group P6_322, lies 55 meV per atom below the crystal."]}, "run_times": {"this_property": ["r²SCAN+U+SOC single point with band energies, 2 runs (10 atoms, 5×5×5 k-mesh): 10 s (bands at 40 k-points) and 15 s (bands at 86 k-points) on 16 vCPUs (AMD EPYC).", "BoltzTraP2, band interpolation and Boltzmann transport (10 atoms, 22 bands, 86 irreducible k-points): 11 s on 4 vCPUs (AMD EPYC).", "BoltzTraP2, band interpolation and search for valleys (10 atoms, 22 bands, 86 irreducible k-points): 3 s on 4 vCPUs (AMD EPYC).", "Together these used 7.6 vCPU-minutes."]}}